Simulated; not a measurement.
{"formula": "Pd4SnSb3", "space_group": "Imm2", "property": "orbital make-up of the electronic states", "method": {"name": "r²SCAN, with Löwdin's projections of the states", "program": "our DFT code", "known_error": "In our tests on 61 crystals, our DFT code and VASP agreed within 0.05 eV on a centre and 1 point on a share nine times in ten, but another choice of orbitals often changes a share by 10 to 60% of itself, and typically moves a centre by 0.1 eV, or by 0.3 for an early metal's d and 0.7 for a metal's p."}, "notes": ["Our DFT code projects the states on free atoms' orbitals, made orthogonal by Löwdin's method, and our own script averages over energy, so counts and shares are approximate.", "A shell's centre is the mean energy of the middle 80% of its filled states, over all its element's atoms, and its marks are the means around their 10% and 90% points. Its count includes its share of the bonds, so a formally empty shell has one too.", "Energies are from the Fermi level, and states are counted down to −12 eV, or −17 for Sn 5s, Sn 5p, Sb 5s and Sb 5p. A shell may have gaps between its marks, so its centre is a mean and needn't be a level. Weight in a distant band can pull a mark far out, and the centre too.", "Densities of states are of both spins, and are converged to about 5%, except beside narrow peaks and in dips. Those at the Fermi level are averaged over about 0.1 eV, so beside a steep edge they take in its tail.", "The rest of the states lies in shells that aren't named, such as most elements' outer s, or in no orbital, as between the atoms. Most metals' empty p shells aren't projected on, so their neighbours' counts and shares take in part of that weight.", "These states are calculated without spin–orbit coupling, which would split Sb 5p and Sn 5p."], "structure": {"cell": {"a": 4.094, "b": 11.307, "c": 7.063}, "sites": [["Pd", "4d", 0, 0.1246, 0], ["Pd", "4d", 0, 0.375, 0.0054], ["Sn", "2a", 0, 0, 0.3372], ["Sb", "2b", 0, 0.5, 0.3359], ["Sb", "4d", 0, 0.2548, 0.669]], "relaxed_in": "r²SCAN", "starting_structure": "a calculated one, made by putting other elements into a structure from the Materials Project or the Crystallography Open Database and relaxing it with the learned potential PET-OMat"}, "values": {"filled_shells": {"Pd 4d": {"electrons_per_atom": 9.3, "centre_eV": -3.62, "lower_mark_eV": -5.3, "upper_mark_eV": -2.0}, "Sn 5s": {"electrons_per_atom": 1.5, "centre_eV": -7.53, "lower_mark_eV": -8.8, "upper_mark_eV": -2.2}, "Sn 5p": {"electrons_per_atom": 2.5, "centre_eV": -3.34, "lower_mark_eV": -6.5, "upper_mark_eV": -0.6}, "Sb 5s": {"electrons_per_atom": 1.7, "centre_eV": -9.7, "lower_mark_eV": -11.2, "upper_mark_eV": -3.3}, "Sb 5p": {"electrons_per_atom": 3.3, "centre_eV": -3.62, "lower_mark_eV": -6.0, "upper_mark_eV": -0.7}}, "states_at_the_fermi_level_per_eV_per_atom": 0.36, "mean_states_per_eV_per_atom_in_ranges_from_the_fermi_level": {"−1.5 to 0 eV": 0.47, "−0.3 to 0 eV": 0.39, "0 to 0.3 eV": 0.37, "0 to 1.5 eV": 0.38}, "shares_at_the_fermi_level_percent": {"Sb 5p": 44, "Pd 4d": 28, "Sn 5p": 11, "Sb 5s": 7, "Sn 5s": 3, "the rest": 6}, "states_at_the_fermi_level_per_eV_per_atom_of_its_element": {"Pd 4d": 0.2, "Sn 5s": 0.097, "Sn 5p": 0.33, "Sb 5s": 0.072, "Sb 5p": 0.42}}, "ground_state": {"method": "r²SCAN", "program": "our DFT code", "energy_above_hull_meV_per_atom": 0, "magnetic_order": "none"}, "notes_on_the_results": {"notes": ["Within 1.5 eV of the Fermi level the density of states, per eV and atom and averaged over about 0.1 eV, is highest (0.58) at −0.50 eV. Within 1.5 eV of the Fermi level it is lowest (0.34) at +1.25 eV."]}, "run_times": {"this_property": ["Our DFT code, r²SCAN single point with density of states (8 atoms, 10×10×10 k-mesh, 19×19×19 k-mesh for the density of states): 1.9 min on 16 vCPUs (AMD EPYC)."]}}